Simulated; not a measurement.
{"formula": "K2PuI4Br2", "space_group": "C2/m", "property": "band gap", "method": {"name": "HSE06, without phonons or spin–orbit coupling", "program": "dft", "known_error": "We have no test on such magnets, and in our tests on four magnetic dioxides of actinides HSE06 missed the measured gap by 0.3 eV on average."}, "notes": ["Whether the gap is direct is judged in the zone of the magnetic cell, which is twice as large as the crystal's primitive cell and folds its bands.", "Spin–orbit coupling, which is left out, splits a partly filled f shell, and may change this gap markedly.", "The remaining notes are on the crystal's structure and ground state.", "A partly filled 5f shell has several states in r²SCAN, and a calculation can end in one that is up to 0.1 eV per atom above the lowest, with another gap and another ranking of the magnetic orders.", "r²SCAN puts the filled 5f levels of plutonium too high and the empty ones too low, so the real gap may be much wider than r²SCAN's, as it was by 1.5 to 2 eV in our tests of three dioxides.", "r²SCAN+rVV10 can choose the wrong magnetic order, or give one to a crystal that really has none."], "caution": "The crystal's structure or ground state is in some doubt; see the notes after the results.", "structure": {"cell": {"a": 13.598, "b": 8.098, "c": 8.253, "beta": 128.22}, "sites": [["K", "4i", 0.2506, 0, 0.7677], ["Pu", "2a", 0, 0, 0], ["I", "8j", 0.0462, 0.2551, 0.3015], ["Br", "4i", 0.2472, 0, 0.1612]], "relaxed_in": "r²SCAN+rVV10", "starting_structure": "a calculated one from the Alexandria database"}, "values": {"band_gap_eV": 1.45, "gap_type": "indirect", "least_direct_gap_eV": 1.5, "band_gap_with_spin_orbit_eV": null}, "ground_state": {"method": "r²SCAN+rVV10", "program": "dft", "energy_above_hull_meV_per_atom": 47, "band_gap_eV": 0.68, "band_gap_with_spin_orbit_eV": 0.8, "magnetic_order": "antiferromagnetic"}, "notes_on_the_results": {"notes": ["HSE06 with spin–orbit coupling isn't set up here for magnets. The change that the coupling makes in r²SCAN+rVV10 would leave a gap of 1.57 eV, but what it does to this partly filled shell there needn't hold in HSE06.", "The remaining notes are on the crystal's structure and ground state.", "The ground state's moments on plutonium are the spins alone, without the orbital moments that spin–orbit coupling brings. The real moments on plutonium, and their order, may be quite different, or they may vanish."]}, "run_times": {"this_property": ["HSE06 single point with band energies, 2 runs (18 atoms, 12 k-points, bands at 10 k-points, spin-polarised): 33 to 52 min each on 32 vCPUs (Intel Xeon).", "PBEsol+U single point, 2 runs (18 atoms, 4 k-points, spin-polarised): 36 s to 6.2 min each on 4 vCPUs (Intel Xeon).", "PBEsol+U search for the lowest filling of the orbitals (18 atoms, 4 k-points, spin-polarised, light settings): 5.3 min on 4 vCPUs (Intel Xeon).", "Together these used 47 vCPU-hours."]}}